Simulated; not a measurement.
{"formula": "BaAgGa2Al", "space_group": "I-4m2", "property": "Bader charges", "method": {"name": "r²SCAN, with Bader's analysis of the density", "program": "our DFT code", "known_error": "In our tests on over 100 crystals, our DFT code's and VASP's mean charges of an element differed by 0.01 e in the median, and by about 0.3 e at most, in perchlorates, where our DFT code's match a calculation with all the electrons."}, "notes": ["A Bader charge is not an oxidation state: in a salt it's usually smaller, and in an alloy it also counts how the atoms share the space.", "Our own script averages the atoms' charges, and gives any maximum of the density on a bond between two like atoms of a non-metal or metalloid to those atoms.", "Electrons between the atoms, as in an electride, count as an atom's unless the density has a maximum there."], "values": {"mean_charges_e": {"Ba": 1.21, "Ag": -0.53, "Ga": -0.73, "Al": 0.78}, "mean_basin_volumes_Å3": {"Ba": 26.2, "Ag": 23.4, "Ga": 24.3, "Al": 16.1}}, "structure": {"cell": {"a": 4.509, "c": 11.248}, "sites": [["Ba", "2a", 0, 0, 0], ["Ag", "2c", 0, 0.5, 0.25], ["Ga", "4e", 0, 0, 0.3804], ["Al", "2d", 0, 0.5, 0.75]], "relaxed_in": "r²SCAN", "starting_structure": "a calculated one from the Alexandria database"}, "ground_state": {"method": "r²SCAN", "program": "our DFT code", "energy_above_hull_meV_per_atom": 32, "magnetic_order": "none"}, "run_times": {"this_property": ["Our DFT code, r²SCAN single point with Bader charges (5 atoms, 864 k-points): 21 s on 4 vCPUs (AMD EPYC)."]}}